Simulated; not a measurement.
{"formula": "C12H11NO2S2", "space_group": "P-1", "property": "Bader charges", "method": {"name": "r²SCAN+rVV10, with Bader's analysis of the density", "program": "our DFT code", "known_error": "In our tests on over 100 crystals, our DFT code's and VASP's mean charges of an element differed by 0.01 e in the median, and by about 0.3 e at most, in perchlorates, where our DFT code's match a calculation with all the electrons."}, "notes": ["Sites are numbered by element in the order of the structure's list, and are given only where an element's atoms differ by 0.05 e or more.", "A Bader charge is not an oxidation state: in a salt it's usually smaller, and in an alloy it also counts how the atoms share the space.", "Our own script averages the atoms' charges, and gives any maximum of the density on a bond between two like atoms of a non-metal or metalloid to those atoms.", "The remaining notes are on the crystal's structure and ground state.", "In a crystal of molecules, the gap in r²SCAN+rVV10 was typically 35 to 45% narrower than by G₀W₀ in our tests."], "structure": {"cell": {"a": 6.504, "b": 7.577, "c": 11.847, "alpha": 87.83, "beta": 91.27, "gamma": 71.13}, "sites": [["C", "2i", 0.0191, 0.4458, 0.3192], ["C", "2i", 0.1928, 0.4545, 0.257], ["C", "2i", 0.2074, 0.6372, 0.2529], ["C", "2i", 0.2125, 0.9489, 0.9132], ["C", "2i", 0.2995, 0.6653, 0.5776], ["C", "2i", 0.2995, 0.2114, 0.9118], ["C", "2i", 0.3033, 0.3907, 0.9213], ["C", "2i", 0.3794, 0.8286, 0.5491], ["C", "2i", 0.3774, 0.6918, 0.1961], ["C", "2i", 0.3855, 0.8747, 0.205], ["C", "2i", 0.4513, 0.083, 0.8493], ["C", "2i", 0.4676, 0.437, 0.8657], ["H", "2i", 0.0818, 0.9454, 0.8547], ["H", "2i", 0.1852, 0.4917, 0.9695], ["H", "2i", 0.2417, 0.8449, 0.9831], ["H", "2i", 0.2619, 0.9332, 0.4935], ["H", "2i", 0.2624, 0.6036, 0.501], ["H", "2i", 0.269, 0.9742, 0.2546], ["H", "2i", 0.3026, 0.3353, 0.218], ["H", "2i", 0.4078, 0.8946, 0.6257], ["H", "2i", 0.4175, 0.5575, 0.6312], ["H", "2i", 0.4745, 0.5769, 0.8718], ["H", "2i", 0.5326, 0.7793, 0.506], ["O", "2i", 0.1593, 0.1316, 0.9578], ["O", "2i", 0.4089, 0.9179, 0.8523], ["N", "2i", 0.0543, 0.764, 0.3072], ["S", "2i", 0.0517, 0.7522, 0.6548], ["S", "2i", 0.1098, 0.3356, 0.6342]], "relaxed_in": "r²SCAN+rVV10", "starting_structure": "a measured one from the Crystallography Open Database"}, "values": {"mean_charges_e": {"C": 0.16, "H": 0.07, "O": -1.13, "N": -1.32, "S": 0.49}, "charges_of_unlike_sites_e": {"C1": -0.45, "C2": -0.01, "C3": 0.56, "C4": 0.92, "C5": -0.09, "C6": 0.49, "C7": 0.03, "C8": -0.02, "C9": -0.01, "C10": 0.02, "C11": 0.47, "C12": -0.03, "H1": 0.1, "H2": 0.07, "H3": 0.09, "H4": 0.04, "H5": 0.05, "H6": 0.1, "H7": 0.1, "H8": 0.03, "H9": 0.05, "H10": 0.06, "H11": 0.03, "S1": 0.19, "S2": 0.78}, "mean_basin_volumes_Å3": {"C": 9.5, "H": 6.3, "O": 14.3, "N": 15.7, "S": 23.0}}, "ground_state": {"method": "r²SCAN+rVV10", "program": "our DFT code", "energy_above_hull_meV_per_atom": 239, "magnetic_order": "none"}, "notes_on_the_results": {"notes": ["The remaining notes are on the crystal's structure and ground state.", "Its volume ends 6% smaller than in the measured structure from which it began. The calculation leaves out thermal and zero-point expansion."]}, "run_times": {"this_property": ["Our DFT code, r²SCAN+rVV10 single point with Bader charges (56 atoms, 80 k-points): 36 s on 16 vCPUs (AMD EPYC)."]}}